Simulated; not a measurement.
{"formula": "UIr2", "space_group": "Fd-3m", "property": "Mössbauer parameters", "of": {"nucleus": "193Ir"}, "method": {"name": "r²SCAN", "program": "dft", "known_error": "These runs use the DFT code's usual PAW data, as the ground state did."}, "notes": ["The hyperfine field rests on the calculated magnetic order, leaves out its orbital and dipolar parts, which can be as large, and isn't given as a value. It has hardly been tested at this nucleus, and may be several times off.", "Spin–orbit coupling is left out, which can move the gradients at and beside U and Ir. In our tests it moved some heavy elements' by next to nothing, and Bi's in Bi₂Se₃ by over half.", "The gradients are those of the magnetic state, whose order, uneven filling of the orbitals or slight distortion can give a site a gradient or an asymmetry that the structure's symmetry forbids.", "The remaining notes are on the crystal's structure and ground state.", "A partly filled 5f shell has several states in r²SCAN, and a calculation can end in one that is up to 0.1 eV per atom above the lowest, with another gap and another ranking of the magnetic orders. In our tests, r²SCAN's volumes for metals with moments on uranium ran from 4% too small to 7% too large.", "DFT can miss strong correlation in the 5f bands of uranium, so the real states at the Fermi level may be quite different.", "r²SCAN can give a metal moments that are too large, or that the real one lacks, and can choose the wrong order."], "caution": "The crystal's structure or ground state is in some doubt; see the notes after the results.", "values": {"sites": {"Ir": {"isomer_shift_mm_per_s": 1.19, "quadrupole_splitting_mm_per_s": -3.37, "Vzz_1e21_V_per_m2": -21.9, "asymmetry": 0, "Vzz_axis": "along ⟨111⟩", "contact_hyperfine_field_T": null}}}, "structure": {"origin_choice": 2, "cell": {"a": 7.528}, "sites": [["U", "8a", 0.125, 0.125, 0.125], ["Ir", "16d", 0.5, 0.5, 0.5]], "relaxed_in": "r²SCAN", "starting_structure": "a measured one from the Crystallography Open Database"}, "ground_state": {"method": "r²SCAN", "program": "dft", "energy_above_hull_meV_per_atom": 0, "magnetic_order": "ferromagnetic"}, "notes_on_the_results": {"notes": ["The parameters are for atoms at rest. Velocities are for the γ ray of 73 keV. The splitting has the sign of eQVzz, for the ground level's tabulated quadrupole moment Q of +751 mb (Stone, IAEA, INDC(NDS)-0833, 2021).", "At Ir the calculation gives a contact hyperfine field of −24.4 T, counted as positive along the crystal's net spin moment.", "By Löwdin's projections in the DFT code, Ir's d orbitals hold 7.84 electrons, and dxy + dx²−y² − (dxz + dyz)/2 − dz² is +0.14, with z along the axis of Vzz. These counts move charge from anions to cations, so they compare only between sites with like neighbours, and to about 0.03 electron. A positive imbalance makes Vzz more positive, but uneven p orbitals, which aren't counted, often outweigh it.", "The isomer shift is against Ir metal, from the density at the nucleus by a straight line that is fitted to the measured shifts of 7 sites. So few sites make the known error itself unsure, and five of them are complex ions, which we calculated in salts of our own choice.", "The remaining notes are on the crystal's structure and ground state.", "The ground state's moments on uranium are the spins alone, without the orbital moments that spin–orbit coupling brings. The real moments on uranium, and their order, may be quite different, and in many such metals they vanish."]}, "run_times": {"this_property": ["r²SCAN single point with electric field gradients (6 atoms, 16×16×16 k-mesh, spin-polarised): 70 s on 4 vCPUs (Intel Xeon).", "r²SCAN single point with electric field gradients on a coarser k-mesh as a check (6 atoms, 12×12×12 k-mesh, spin-polarised): 61 s on 4 vCPUs (Intel Xeon).", "r²SCAN single point (6 atoms, 1,024 k-points, spin-polarised): 44 s on 4 vCPUs (AMD EPYC).", "Together these used 12 vCPU-minutes."]}}